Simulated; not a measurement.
{"formula": "Ba2CuMgFe2F14", "space_group": "C2/c", "property": "band gap", "method": {"name": "HSE06, without phonons or spin–orbit coupling", "program": "dft", "known_error": "In our tests on 44 magnetic insulators of 3d metals, HSE06 missed the measured gap, mostly an edge of absorption, by 0.7 eV on average, and was usually too wide."}, "notes": ["The least direct gap is taken within one spin.", "Excitations within a partly filled d shell can absorb light far below this gap.", "Coordinates of k are in the reciprocal axes of the conventional cell.", "The remaining notes are on the crystal's structure and ground state.", "r²SCAN+U can choose the wrong magnetic order, or give one to a crystal that really has none."], "caution": "The crystal's structure or ground state is in some doubt; see the notes after the results.", "structure": {"cell": {"a": 13.946, "b": 5.197, "c": 14.492, "beta": 91.5}, "sites": [["Ba", "8f", 0.1862, 0.4267, 0.121], ["Cu", "4a", 0, 0, 0], ["Mg", "4e", 0, 0.9419, 0.25], ["Fe", "8f", 0.1173, 0.4821, 0.3728], ["F", "8f", 0.0058, 0.3839, 0.6634], ["F", "8f", 0.0488, 0.0669, 0.1213], ["F", "8f", 0.0768, 0.3069, 0.4845], ["F", "8f", 0.1078, 0.1913, 0.2888], ["F", "8f", 0.1374, 0.2167, 0.9534], ["F", "8f", 0.1682, 0.3041, 0.7749], ["F", "8f", 0.2473, 0.4011, 0.4072]], "relaxed_in": "r²SCAN+U (U = 2.5 eV on Fe)", "starting_structure": "a calculated one from the Materials Project"}, "values": {"band_gap_eV": 4.61, "gap_type": "between opposite spins", "valence_top_at": "Γ", "conduction_bottom_at": "zone-boundary point k = (0.5, 0.5, 0)", "least_direct_gap_eV": 5.12, "least_direct_gap_at": "zone-boundary point k = (1, 0, 0)", "sizes_of_the_largest_moments_within_atomic_spheres_μB": {"Fe": 4.1, "Cu": 0.82, "F": 0.1}}, "ground_state": {"method": "r²SCAN+U", "program": "dft", "energy_above_hull_meV_per_atom": 23, "band_gap_eV": 1.72, "magnetic_order": "ferrimagnetic", "kind_of_order_is_decided_in_this_method": false}, "notes_on_the_results": {"notes": ["The valence top is in the majority spin, and the conduction bottom in the other.", "The remaining notes are on the crystal's structure and ground state.", "The magnetic order is undecided, since the lowest states are too close to rank with confidence."]}, "run_times": {"this_property": ["HSE06 single point with band energies (40 atoms, 15 k-points, bands at 5 k-points, spin-polarised): 73 s on 32 vCPUs (AMD EPYC)."]}}